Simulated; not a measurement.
{"step": "TiI4* → TiI3* + I*", "covered_by": "I*, 8 in the cell, or 5.9 a nm²", "face": "C54-TiSi₂(111)", "about": "Part of a network of reactions for the thermal atomic layer deposition of TiSi2 on itself. The slab was cut from the crystal at rev-vdW-DF2's lattice (a = 4.805, b = 8.267, c = 8.541 Å), and is 6.9 Å thick, with its lowest 42% of atoms held and Si outermost. In rev-vdW-DF2 it had the lowest surface energy of 26 endings of 9 low-index faces that aren't polar, each in its smallest cell, at chemical potentials midway between those of the film's equilibria with its two neighbouring solids. In rev-vdW-DF2's tests of this slab with Cl, CO and an adatom, a finer k-mesh than the energies' moved an energy of adsorption by up to 0.01 eV (1.1%), a wider cell (where the site was the same) by 0.006 eV (0.5%), and more held layers by 0.04 eV (3.5%), where the percentages are of those energies' mean size. The film is taken to be this form of the crystal, though it may grow in another, or be amorphous.", "method": "Plane-wave PAW DFT in our DFT code. rev-vdW-DF2 made the structures and vibrations, from starts that learned potentials proposed, and r²SCAN+rVV10, optB88-vdW and RPBE are single points on those structures. optB88-vdW is close kin to rev-vdW-DF2, so their agreement shows little. RPBE has no dispersion, so it binds large fragments too weakly, to the slab and to each other. A star marks what is adsorbed. Energies are electronic, with no zero-point energy unless they say so. PET-MAD ran with D3 dispersion. The slab is Ti24Si48, with its lowest 30 atoms held, in a cell of 1.36 nm² by 27.5 Å, with a dipole correction. Its k-mesh is 2×2 shifted for structures and 3×3 for energies, which are extrapolated from a Gaussian smearing of 0.2 eV. Each energy had a search for lower electronic states. rev-vdW-DF2's also tested for a magnet, and the other methods have spin only where it found one. In a bond or a structure the slab's atoms are marked (s) and the layer's (l), and z is from the slab's highest atom under the layer alone. Atoms count as bonded within 1.22 times the sum of their covalent radii plus 0.1 Å, and hollows of different stacking aren't told apart. Wavenumbers are with the slab held still, so by the reduced mass the stretch of a bond to one of its atoms is too low, by up to about half where that atom is much the lighter. The layer is held still too, so the stretch of a heavy atom's bond to one of its light atoms can be several times too low. The layer's copies are spectators, and whatever the equation names is added to them. Every structure has that same count, which stay whole on the slab but are arranged anew, and its energy is taken against the layer alone, as its own search arranged it, which needn't be the lowest way. What is added can squeeze the spectators into the rest of a small cell, which can cost more than on a wide face at this coverage. Only a metal atom that is added, bare or in a complex, may bond to spectators, and not if one of its ligands is their like. Any other bond to one counts as another species, and so as another step. Whether such a layer would form, or last at a process's temperature, isn't tested here. Each reactant and product is at its lowest found, in a cell of its own with the whole layer. But TiI4* was sought by landing the free molecule, so a lower form may lie behind a barrier. A path may pass through such a form, and the values still count from the given one.", "the_layer_alone_in_rev-vdW-DF2": {"copies_by_their_bonds": {"I to 1 Si and 1 Ti": 6, "I to 1 Si": 2}}, "search": "The learned potential PET-MAD began 36 scans and 80 guesses with the bonds half made, tried tops in 112 further arrangements of the spectators, and refined the lowest. DFT tried 1 of its lowest paths, and a lower one may exist. Moves between sites, of the spectators too, are taken to be faster than the step.", "known_errors": ["Against 15 barriers of small molecules on Ru, Rh, Ir and NiAl, derived from measurements (three are those of functionals that match molecular beams, one of them RPBE), the mean absolute error was 0.41 eV (46% of the mean size) in rev-vdW-DF2, 0.50 (55%) in r²SCAN+rVV10, 0.35 (39%) in optB88-vdW and 0.16 (18%) in RPBE. On average rev-vdW-DF2 put the 7 from the gas 0.56 eV (77%) too low, the 5 splittings on the surface 0.29 eV (31%) too low and the 3 recombinations 0.28 eV (22%) too high. In rev-vdW-DF2, 29 differences between them of over 0.2 eV (0.87 on average) were 58% off, and 86% had the right sign. So rev-vdW-DF2 missed our pass mark (0.2 eV and 25%, with differences under 50% off and 85% right in sign). RPBE met it. Trends between faces are barely tested. No measured case had a halogen, a precursor or a large ligand, or was on Mo or a silicide.", "In all 26 whole reactions that were checked against tabulated enthalpies (of metal halides, carbonyls and RuO₄), all four methods put the way from the gaseous precursor to the film too far uphill, by a mean 1.6 to 1.9 eV a molecule (47% to 57% of the mean size). Their spread doesn't show this error, and how it's shared among the steps is unknown.", "That check is of clean faces. Among spectators only two values were checked, water's binding among O on Ru and CO's barrier to burning among O on Rh (with 0.44 of a layer, against the measured 0.5), and the mean absolute error was 0.18 eV (20% of the mean size) in rev-vdW-DF2, 0.33 (37%) in r²SCAN+rVV10, 0.18 (21%) in optB88-vdW and 0.27 (30%) in RPBE. These are too few for a pass.", "A lower arrangement may exist. A fragment that is no step's reactant has seldom had such a start.", "Of 161 random states and tops on covered faces, a search twice as long from another seed found one lower by over 0.1 eV for 29 (18%), by 1.12 eV at most, and only a higher one for 25. It found one for 1 of the 2 that had none.", "In 14 random cases with no spin in the narrower cells, VASP's r²SCAN+rVV10 gave the saddles' heights over their two ends within 0.008 eV of this program's on average (1.0% of their mean size), and 0.04 eV at worst."], "outcome": "On the lowest proposed path DFT couldn't converge this step's saddle, so the barrier is only an estimate, which may be too high or too low. The top is no stationary point: DFT relaxed it with its reacting coordinates held where PET-MAD's path was highest, and with springs on any other bond within the adsorbate that was about to part. ", "top_above_the_reactants_eV": {"clean": {"rev-vdW-DF2": 0.03, "r²SCAN+rVV10": 0.07, "optB88-vdW": 0.02, "RPBE": 0.08}}, "top_above_the_free_molecule_eV": {"clean": {"rev-vdW-DF2": -1.47, "r²SCAN+rVV10": -1.37, "optB88-vdW": -1.42, "RPBE": 0.22}}, "in_rev-vdW-DF2": {"apart": {"TiI4*": "no bond to the slab", "I*": "I to 1 Si and 2 Ti"}, "at_the_top": {"bonds_to_the_slab_Å": {"Ti1–Si(s)": [2.56, 2.99], "I3–Si(s)": [2.85, 2.94], "I3–Ti(s)": [3.01], "I4–Si(s)": [2.62], "I4–Ti(s)": [3.11]}, "own_bonds_Å": {"Ti1–I2": 2.65, "Ti1–I4": 2.8, "Ti1–I5": 2.62}, "bader_charge_e": -0.08, "bader_charges_e": {"Ti1": 1.36, "I2": -0.43, "I3": -0.31, "I4": -0.35, "I5": -0.36}, "work_function_eV": {"the_layer_alone": 4.99, "with_it": 5.0}, "wavenumbers_cm-1": "34i 28 37 50 55 63 71 79 88 98 104 119 188 214 236", "to_the_nearest_spectators_Å": ["I5–I(l) 3.39", "I4–I(l) 3.42", "I2–I(l) 3.48"], "structure_Å": "Ti1 0.00 0.00 1.23; I2 1.30 1.42 3.05; I3 3.22 -1.26 1.42; I4 -2.65 0.78 1.68; I5 -0.56 -1.87 2.97; Si(s) -1.28 -1.46 -1.03; Si(s) 1.03 -1.74 -0.34; Ti(s) 2.70 0.04 -1.24; Si(s) 4.77 -1.43 -1.08; Ti(s) -3.29 0.02 -1.27; Si(s) -1.86 2.03 -0.48; I(l) 0.91 -4.42 1.30; I(l) -4.68 -1.85 2.49; I(l) -0.50 3.99 1.56"}}, "notes": ["TiI4* is bound differently on the clean face (Ti to 2 Si; I to 1 Si and 1 Ti (×2); I to 1 Si), so the two faces' values are of unlike states.", "On the clean face, the saddle's mode hardly changes the reacting Ti–I distance, so it's mainly another motion, such as a turn, a slide or an approach to the slab.", "In RPBE the reactant lies above the free molecule at this structure, so barriers and rates from that state mean little there."], "doubts": ["Some of these results are doubtful; see the notes after them."], "notes_on_the_results": {"doubts": ["In rev-vdW-DF2 2 of 5 starts of TiI4* on the clean face didn't stay as they were. The lowest of those became TiI3* + I*, 0.71 eV below the given state, which may be short-lived.", "I*, with the layer, moves an atom of the slab by about 1.2 Å, so it doesn't simply lie on the face as that was cut.", "The top, with the layer, moves an atom of the slab by about 1.04 Å, so it doesn't simply lie on the face as that was cut."]}, "run_times": ["a search for a fragment's layers with the learned potential PET-MAD (90 atoms): 1,979 s on 16 vCPUs (AMD EPYC).", "anneals by molecular dynamics, and relaxations with a learned potential, and not DFT (80 atoms): 102 s on one shared H100.", "relaxations with a learned potential, and not DFT (80 atoms): 1 s on one shared H100.", "rev-vdW-DF2 relaxation of a slab in our DFT code, 5 runs (80 atoms): 59 to 381 s each on 16 vCPUs (AMD EPYC, Intel Xeon).", "rev-vdW-DF2 single point on a slab in our DFT code, with a search for lower electronic states, 4 runs (80 to 85 atoms): 53 to 329 s each on 16 vCPUs (AMD EPYC, Intel Xeon).", "a search for a fragment's poses with the learned potential PET-MAD (77 atoms): 637 s on 16 vCPUs (AMD EPYC).", "a search for a step's saddles with the learned potential PET-MAD, 2 runs (77 to 85 atoms): 892 to 1,534 s each on 16 vCPUs (AMD EPYC, Intel Xeon).", "a search for a fragment's poses among spectators with the learned potential PET-MAD (85 atoms): 640 s on 16 vCPUs (AMD EPYC).", "rev-vdW-DF2 search for a saddle and its ends in our DFT code, with the learned potential PET-MAD choosing the steps (85 atoms): 768 s on 16 vCPUs (AMD EPYC).", "r²SCAN+rVV10 single point on a slab in our DFT code, with a search for lower electronic states, 2 runs (80 to 85 atoms): 117 to 237 s each on 16 vCPUs (AMD EPYC, Intel Xeon).", "optB88-vdW single point on a slab in our DFT code, with a search for lower electronic states, 2 runs (80 to 85 atoms): 56 to 125 s each on 16 vCPUs (AMD EPYC, Intel Xeon).", "RPBE single point on a slab in our DFT code, with a search for lower electronic states, 2 runs (80 to 85 atoms): 54 to 66 s each on 16 vCPUs (AMD EPYC).", "rev-vdW-DF2 force constants of an adsorbate by finite differences in our DFT code (85 atoms): 350 s on 16 vCPUs (AMD EPYC)."]}